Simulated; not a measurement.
{"material": "amorphous SiO₂/largely crystalline HfO₂ with an oxide layer of 50% Ac and 50% Tl, at 3.6×10¹⁴ cations/cm²", "family": "thinner and thicker dipole layers between amorphous silica and largely crystalline hafnia", "design": {"dopant": "Ac", "codopant": "Tl", "share": 50, "cations": 4}, "added_cations_1e14_per_cm2": {"Ac": 1.81, "Tl": 1.81}, "method": "Learned potentials made this structure. NEP89 quenched the two films, and PET-MAD relaxed them, and then, with every mass set to 25 u, melted the middle of the stack at 5000 K, held it at 3200 K for 4.5 ps, cooled it to 1400 K in 9 ps and then to 100 K, and relaxed it. r²SCAN at 500 eV (PAW, Γ point, dipole correction) then relaxed it for up to 12 steps, towards 0.12 eV/Å. Atoms tagged 0 stayed where the potentials put them, and those tagged 2 moved as one body. The undoped stacks' and crystalline oxides' values were calculated beforehand in the DFT code, with the same PAW files. A threshold shift is the vacuum step of a blank, which is the same stack with a layer of HfO₂, less this stack's. The blank's layer has as many cations as this one. What HSE06 adds to the blank is taken from a blank with eight. No cell was tested for whether bonds still join the silica to the hafnia.", "check_against_measurements": "At this dose the method failed its check. With La, Al and Y, mean shifts from the blank were 0.165 V off, where predicting no shift gives 0.166, though the three came out in the measured order. From the stack with no layer, which wasn't the check's zero, they were 0.05 V off. The measured values were interpolated or scaled from other doses, and the other elements and quantities are unchecked at this one. No measured shift was compared for Ac. No measured shift was compared for Tl.", "limits": "There is no silicon channel, gate metal or fixed charge, and the layer was put at the interface by hand. The potentials have no explicit long-range electrostatics. PET-MAD's energies favour large dipoles more than r²SCAN's do, so it probably exaggerates differences between layers. The slab's free faces can set its gap. The melt's height is fixed by an assumed volume for each oxide, which the added thickness mostly repeats.", "note": "This is one small glass. Its step scatters from glass to glass by 0.6 to 1.2 V, depending on the layer, so only the mean of many is a prediction. A state's shares are as the DFT code divides it among the atoms, and another division would give other shares.", "zero_of_the_shifts": "The blank only adds HfO₂ to HfO₂, which should shift nothing, yet its vacuum step lies 0.21 ± 0.05 V from that of the stack with no layer, for an unknown cause. So the zero of these shifts is unsure by about that much, and those from the blank were mostly more negative than the measured ones.", "threshold_shift_of_all_cells_V": {"mean": -0.551, "standard_error": 0.073, "cells": 127, "mean_from_the_stack_with_no_layer": -0.332}, "r2SCAN": {"vacuum_step_hafnia_less_silica_eV": -2.833, "slab_gap_eV": 3.166, "highest_filled_state_shares": {"O": 0.95, "Si": 0.04, "Hf": 0.0, "Tl": 0.0, "Ac": 0.01}, "lowest_empty_state_shares": {"O": 0.4, "Si": 0.0, "Hf": 0.6, "Tl": 0.0, "Ac": 0.0}, "threshold_shift_V": 2.156, "largest_force_left_eV_per_angstrom": 0.095, "dopants": {"Ac": {"effective_coordination_number": 4.38, "oxygen_bond_angstrom": 2.43, "share_of_its_oxygens_on_Si": 0.7, "share_of_its_oxygens_on_Hf": 0.4}, "Tl": {"effective_coordination_number": 5.71, "oxygen_bond_angstrom": 2.822, "share_of_its_oxygens_on_Si": 0.57, "share_of_its_oxygens_on_Hf": 0.57}}, "Si_O_Si_bridges": 43, "oxygens_on_one_Si": 10, "O_O_bonds": 0}, "structure_from_the_learned_potentials": {"cell_angstrom": [10.5, 10.5, 28.0], "elements": "O Si O Si O O O O O O Si O Si O O O O Si O Si O O O Si O O Si O O O O Si Si Si O O Si O Si O O O O O O O Si Si Si O Si O Si Si O Si O O O O Si O Si Si O O O O O O Si O O Hf O O O O O O O Hf O O Hf O O Hf Hf Hf Hf O O O O O Hf O O O O O Hf O Hf Hf Hf O Hf O Hf Hf O O O Hf O Hf Hf O O O O Hf O O O O O O Hf O O Hf O O Hf O O Hf Hf O O O Tl O Ac Ac O O Tl O", "tags": "10001100010110110101101110011001111100011100111000100111100001000000010011211212221112221112221121211221212112211211211221221222211222112112221111111111", "positions_angstrom": [[3.593, 3.454, 11.969], [8.499, 0.38, 6.481], [6.005, 5.307, 8.073], [9.253, 5.872, 7.016], [3.147, 10.151, 11.631], [6.868, 3.677, 9.988], [2.183, 1.842, 8.262], [8.112, 10.235, 7.924], [0.698, 2.908, 6.341], [6.121, 8.931, 9.249], [9.8, 2.844, 7.188], [0.237, 7.226, 10.328], [1.045, 2.007, 9.39], [5.594, 0.103, 7.454], [1.568, 3.36, 10.162], [9.214, 0.153, 14.33], [1.512, 9.627, 7.93], [6.579, 8.401, 10.69], [10.091, 1.973, 8.525], [9.168, 7.101, 9.947], [4.221, 4.047, 9.59], [7.318, 10.379, 5.469], [6.749, 0.898, 9.874], [2.964, 4.122, 10.583], [4.108, 9.056, 13.823], [7.854, 5.862, 6.184], [1.434, 7.113, 6.167], [9.798, 8.001, 13.972], [2.649, 8.132, 9.909], [1.994, 0.681, 5.901], [9.397, 4.352, 7.554], [8.433, 7.222, 14.499], [10.374, 9.537, 14.027], [1.754, 0.406, 11.972], [4.12, 3.108, 14.532], [2.452, 5.63, 10.743], [5.011, 2.874, 6.266], [5.503, 6.865, 5.966], [4.252, 7.87, 5.974], [6.172, 6.86, 11.073], [1.87, 7.398, 12.433], [1.052, 0.919, 10.597], [9.069, 6.907, 8.279], [4.816, 9.271, 5.258], [8.247, 8.363, 10.511], [2.19, 1.597, 13.058], [7.286, 5.969, 11.923], [2.5, 8.381, 8.322], [2.096, 2.129, 6.657], [8.59, 2.023, 6.458], [1.778, 7.112, 10.867], [5.71, 4.23, 5.685], [5.738, 3.947, 8.949], [3.654, 2.352, 13.171], [8.597, 5.878, 10.898], [4.491, 9.951, 12.558], [1.001, 2.65, 18.489], [1.685, 7.072, 7.786], [0.053, 6.23, 6.048], [9.991, 10.393, 6.175], [1.025, 9.971, 6.4], [6.973, 4.522, 12.5], [6.66, 10.376, 8.636], [6.28, 5.552, 6.472], [3.852, 8.416, 7.44], [5.303, 1.534, 5.384], [3.381, 3.003, 6.232], [5.571, 2.79, 7.81], [1.128, 8.597, 5.572], [0.624, 9.996, 12.677], [5.718, 0.02, 5.831], [2.946, 6.941, 5.481], [5.145, 2.488, 17.746], [8.203, 4.317, 16.419], [6.457, 9.23, 20.922], [7.88, 8.164, 15.713], [1.284, 5.69, 18.92], [6.455, 3.984, 20.924], [1.015, 9.377, 15.195], [8.208, 3.658, 22.735], [8.207, 8.909, 22.736], [4.705, 5.098, 21.217], [7.886, 7.648, 18.552], [1.155, 0.081, 19.058], [9.971, 1.485, 18.704], [9.956, 9.232, 20.919], [1.214, 1.215, 22.682], [8.206, 10.347, 21.209], [1.04, 4.022, 16.687], [3.05, 1.605, 18.46], [8.623, 1.388, 15.772], [9.959, 1.257, 20.728], [4.708, 1.215, 22.682], [2.953, 3.985, 20.924], [8.674, 5.708, 15.056], [9.887, 0.237, 17.056], [4.707, 10.346, 21.21], [4.735, 0.32, 19.054], [1.204, 3.656, 22.742], [9.92, 5.092, 17.253], [5.85, 9.414, 11.806], [6.456, 6.508, 20.733], [2.956, 7.762, 22.314], [8.192, 5.233, 19.117], [2.955, 2.509, 22.309], [4.592, 3.886, 16.342], [9.956, 2.511, 22.31], [2.872, 3.171, 17.082], [8.397, 9.132, 17.41], [1.202, 8.909, 22.736], [1.206, 5.096, 21.217], [9.831, 6.462, 18.676], [2.399, 7.958, 17.249], [2.958, 1.262, 20.722], [8.205, 0.02, 19.106], [1.286, 9.573, 17.217], [4.702, 3.656, 22.738], [6.349, 6.25, 18.639], [3.226, 6.51, 18.432], [9.959, 3.981, 20.923], [8.199, 1.219, 22.68], [2.784, 0.39, 17.004], [1.212, 6.468, 22.686], [1.205, 10.348, 21.209], [10.215, 8.215, 17.71], [2.961, 6.512, 20.73], [2.954, 9.236, 20.927], [9.956, 6.507, 20.732], [8.208, 6.467, 22.688], [7.452, 2.88, 15.231], [6.479, 1.23, 18.551], [6.454, 1.258, 20.724], [4.707, 8.905, 22.736], [6.457, 7.759, 22.314], [6.387, 5.015, 16.908], [10.071, 2.87, 15.888], [9.956, 7.764, 22.312], [4.672, 5.144, 19.126], [4.937, 7.6, 18.348], [6.454, 2.51, 22.307], [8.208, 5.097, 21.215], [4.706, 6.465, 22.692], [3.613, 5.62, 16.614], [8.296, 2.458, 17.879], [10.339, 4.246, 13.294], [4.803, 1.141, 12.868], [2.474, 7.251, 14.597], [7.023, 2.281, 11.686], [7.54, 7.038, 13.174], [7.15, 0.274, 16.788], [4.913, 9.329, 16.285], [1.355, 5.05, 15.054]]}, "structure_after_r2SCAN": {"cell_angstrom": [10.5, 10.5, 28.0], "elements": "O Si O Si O O O O O O Si O Si O O O O Si O Si O O O Si O O Si O O O O Si Si Si O O Si O Si O O O O O O O Si Si Si O Si O Si Si O Si O O O O Si O Si Si O O O O O O Si O O Hf O O O O O O O Hf O O Hf O O Hf Hf Hf Hf O O O O O Hf O O O O O Hf O Hf Hf Hf O Hf O Hf Hf O O O Hf O Hf Hf O O O O Hf O O O O O O Hf O O Hf O O Hf O O Hf Hf O O O Tl O Ac Ac O O Tl O", "tags": "10001100010110110101101110011001111100011100111000100111100001000000010011211212221112221112221121211221212112211211211221221222211222112112221111111111", "positions_angstrom": [[3.461, 3.577, 11.966], [8.499, 0.38, 6.481], [6.005, 5.307, 8.073], [9.253, 5.872, 7.016], [3.412, 10.282, 11.287], [6.895, 3.717, 9.97], [2.183, 1.842, 8.262], [8.112, 10.235, 7.924], [0.698, 2.908, 6.341], [6.146, 8.91, 9.191], [9.8, 2.844, 7.188], [0.211, 7.118, 10.338], [1.038, 2.016, 9.355], [5.594, 0.103, 7.454], [1.523, 3.38, 10.12], [9.618, 0.022, 13.992], [1.512, 9.627, 7.93], [6.626, 8.38, 10.613], [10.091, 1.973, 8.525], [9.151, 7.035, 9.935], [4.226, 3.963, 9.571], [7.318, 10.379, 5.469], [6.734, 0.893, 9.861], [2.947, 4.119, 10.487], [4.197, 9.241, 13.605], [7.854, 5.862, 6.184], [1.434, 7.113, 6.167], [9.854, 7.925, 13.414], [2.588, 8.178, 9.922], [1.994, 0.681, 5.901], [9.397, 4.352, 7.554], [8.592, 7.165, 14.1], [10.667, 9.304, 13.662], [1.974, 0.36, 11.763], [4.281, 3.028, 14.384], [2.489, 5.641, 10.46], [5.011, 2.874, 6.266], [5.503, 6.865, 5.966], [4.252, 7.87, 5.974], [6.104, 6.861, 10.943], [1.888, 7.107, 12.384], [1.078, 0.923, 10.539], [9.069, 6.907, 8.279], [4.816, 9.271, 5.258], [8.276, 8.318, 10.483], [2.36, 1.48, 12.934], [7.153, 5.928, 11.821], [2.5, 8.381, 8.322], [2.096, 2.129, 6.657], [8.59, 2.023, 6.458], [1.768, 7.054, 10.785], [5.71, 4.23, 5.685], [5.738, 3.947, 8.949], [3.753, 2.36, 13.012], [8.529, 5.825, 10.88], [4.664, 10.079, 12.329], [1.367, 2.483, 18.187], [1.685, 7.072, 7.786], [0.053, 6.23, 6.048], [9.991, 10.393, 6.175], [1.025, 9.971, 6.4], [6.727, 4.553, 12.48], [6.66, 10.376, 8.636], [6.28, 5.552, 6.472], [3.852, 8.416, 7.44], [5.303, 1.534, 5.384], [3.381, 3.003, 6.232], [5.571, 2.79, 7.81], [1.128, 8.597, 5.572], [1.009, 9.739, 12.376], [5.718, 0.02, 5.831], [2.946, 6.941, 5.481], [5.506, 2.301, 17.334], [8.606, 4.216, 15.76], [6.837, 9.055, 20.526], [8.217, 7.997, 15.442], [1.633, 5.454, 18.385], [6.834, 3.808, 20.527], [1.221, 9.024, 14.883], [8.587, 3.482, 22.338], [8.587, 8.733, 22.339], [5.085, 4.922, 20.82], [8.288, 7.494, 18.196], [1.512, -0.095, 18.691], [10.318, 1.346, 18.315], [10.336, 9.056, 20.522], [1.593, 1.04, 22.285], [8.585, 10.171, 20.812], [1.353, 4.034, 16.58], [3.446, 1.517, 18.091], [9.027, 1.258, 15.395], [10.339, 1.081, 20.331], [5.087, 1.04, 22.285], [3.333, 3.809, 20.528], [8.984, 5.615, 14.451], [10.281, 0.111, 16.68], [5.087, 10.17, 20.813], [5.098, 0.177, 18.667], [1.584, 3.48, 22.346], [10.126, 5.142, 16.761], [6.04, 9.443, 11.744], [6.836, 6.332, 20.336], [3.335, 7.586, 21.917], [8.57, 5.086, 18.784], [3.335, 2.333, 21.912], [4.945, 3.833, 16.08], [10.336, 2.335, 21.913], [3.272, 3.306, 17.015], [8.798, 9.002, 17.064], [1.581, 8.733, 22.34], [1.586, 4.92, 20.82], [10.159, 6.36, 18.283], [2.835, 7.911, 16.95], [3.338, 1.086, 20.325], [8.585, -0.159, 18.732], [1.656, 9.478, 16.831], [5.082, 3.48, 22.341], [6.772, 6.072, 18.234], [3.677, 6.434, 18.054], [10.339, 3.805, 20.526], [8.579, 1.043, 22.283], [3.068, 0.402, 16.576], [1.592, 6.292, 22.289], [1.585, 10.172, 20.812], [10.612, 8.126, 17.414], [3.34, 6.336, 20.333], [3.334, 9.06, 20.53], [10.335, 6.332, 20.336], [8.588, 6.292, 22.291], [7.895, 2.686, 14.647], [6.874, 1.097, 18.142], [6.834, 1.082, 20.327], [5.087, 8.729, 22.339], [6.837, 7.584, 21.917], [6.842, 4.835, 16.508], [10.37, 2.808, 15.704], [10.336, 7.588, 21.915], [5.088, 4.973, 18.722], [5.367, 7.478, 18.102], [6.834, 2.334, 21.91], [8.588, 4.922, 20.818], [5.086, 6.289, 22.295], [4.194, 5.677, 16.244], [8.602, 2.269, 17.567], [10.969, 4.689, 12.821], [4.97, 1.253, 12.631], [3.035, 7.107, 14.368], [7.23, 2.29, 11.645], [7.393, 7.044, 13.05], [7.547, 0.133, 16.395], [5.273, 9.318, 15.97], [1.821, 4.991, 14.977]]}, "run_times": ["melt and quench of 2 cells with the learned potential PET-MAD, 64 runs (152 atoms): 2,760 to 8,044 s each on 4 vCPUs (AMD EPYC).", "r²SCAN relaxation, 127 runs (152 atoms): 263 to 1,882 s each on 16 vCPUs (AMD EPYC, Intel Xeon).", "HSE06 single point, 4 runs (152 atoms): 665 to 1,235 s each on 16 vCPUs (AMD EPYC, Intel Xeon)."]}